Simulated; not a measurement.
{"formula": "La3Ni2Ga2", "space_group": "Pbcm", "property": "relaxed structure and formation energy", "method": {"name": "r²SCAN", "program": "dft", "known_error": "On alloys and other crystals with few anions or none in our tests, it missed measured formation enthalpies by 0.05 eV per atom and volumes by 1.5% on average. Its competing phases and elements may have used one too. Put on one zero, their energies agreed within 0.13 meV per atom in nine of ten, but about one magnetic run in fifty ended in another state."}, "notes": ["A learned potential took the relaxation's first steps, and DFT finished it. No distortion of lower symmetry was looked for, except any that an order of spins or orbitals brings, so the crystal may be unstable against one.", "The hull is built from a list of measured and predicted phases of these elements, in the same method. Most of those were relaxed by a learned potential and then loosely by DFT, which in a few left the potential's cell as it was.", "In our tests the cohesive energies of 22 transition metals missed by 0.4 eV per atom on average, and a compound carries its elements' errors in proportion.", "The states at the Fermi level are averaged over about 0.1 eV.", "A label such as La1 counts that element's sites, in the structure's order.", "The formation energy is relative to double hcp La, ferromagnetic fcc Ni and α-Ga.", "Our list of phases has no other structure of this formula, so none was compared."], "values": {"formation_energy_eV_per_atom": -0.534, "energy_above_hull_meV_per_atom": 9, "cohesive_energy_eV_per_atom": 4.36, "band_gap_eV": 0.0, "states_at_fermi_level_per_eV_per_atom": 0.66, "unenhanced_sommerfeld_coefficient_mJ_per_K2_per_mol_of_atoms": 1.55, "density_g_per_cm3": 7.14, "volume_Å3_per_atom": 22.36, "magnetic_order": "none", "dimensions_of_bonding": 3, "is_polar": false, "nearest_neighbours_Å": {"Ni–Ga": 2.51, "La–Ni": 2.76, "La–Ga": 3.04}, "neighbours": {"La1": "5 Ga at 3.04 to 3.29 Å, 4 Ni (2 at 3.21 and 2 at 3.23 Å) and 6 La (2 at 3.66, 2 at 3.69 and 2 at 3.79 Å)", "La2": "4 Ni (2 at 2.76 to 2.79 and 2 at 3.32 to 3.40 Å, the nearest two 57° apart), 5 Ga at 3.20 to 3.44 Å and 5 La at 3.52 to 3.79 Å", "Ni": "3 Ga (1 at 2.51, 1 at 2.56 and 1 at 2.66 Å), 1 Ni at 2.65 Å and 6 La (2 at 2.76 to 2.79 and 4 at 3.21 to 3.40 Å)", "Ga1": "4 Ni (2 at 2.56 and 2 at 2.66 Å) and 8 La at 3.28 to 3.44 Å", "Ga2": "2 Ni at 2.51 Å (116° apart) and 7 La at 3.04 to 3.34 Å"}, "lowest_mixture_of_other_formulas": [{"formula": "LaNiGa", "space_group": "P2_1/c", "share_of_atoms": 0.531, "formation_energy_eV_per_atom": -0.615, "structure_is_from": "the Materials Project"}, {"formula": "La5Ni2Ga3", "space_group": "Cmcm", "share_of_atoms": 0.34, "formation_energy_eV_per_atom": -0.533, "structure_is_by_analogy": true}, {"formula": "La12Ni6Ga", "space_group": "Im-3", "share_of_atoms": 0.129, "formation_energy_eV_per_atom": -0.27, "structure_is_from": "Alexandria"}], "energy_above_that_mixture_meV_per_atom": 9}, "structure": {"cell": {"a": 5.717, "b": 8.341, "c": 13.132}, "sites": [["La", "4d", 0.179, 0.253, 0.25], ["La", "8e", 0.3361, 0.5992, 0.5946], ["Ni", "8e", 0.1036, 0.5361, 0.0874], ["Ga", "4c", 0.1477, 0.25, 0], ["Ga", "4d", 0.3115, 0.6058, 0.25]], "relaxed_in": "r²SCAN", "before_relaxation": {"source": "a calculated one from the Materials Project", "space_group": "Pbcm", "cell": {"a": 5.758, "b": 8.321, "c": 13.178}, "sites": [["La", "4d", 0.1622, 0.2493, 0.25], ["La", "8e", 0.3424, 0.6024, 0.5956], ["Ni", "8e", 0.1103, 0.5337, 0.0878], ["Ga", "4c", 0.1461, 0.25, 0], ["Ga", "4d", 0.3278, 0.6026, 0.25]]}}, "notes_on_the_results": {"notes": ["The relaxed crystal is itself among the listed phases, one from the Materials Project, and the Materials Project or the COD lists a sample in its space group.", "No lower state came from starting with parallel or opposed spins."]}, "run_times": {"relaxation_and_ground_state": ["The learned potential PET-OMat, first guess at the structure, which DFT may not use (28 atoms): 9 s on 4 vCPUs (AMD EPYC).", "r²SCAN single point (28 atoms, 16 k-points, spin-polarised): 2.0 min on 4 vCPUs (AMD EPYC).", "r²SCAN single point, 12 runs: from 24 s (28 atoms, 64 k-points, light settings) to 67 s (28 atoms, 60 k-points, spin-polarised, light settings) on 16 vCPUs (AMD EPYC), summing to 8.9 min.", "r²SCAN relaxation (28 atoms, 60 k-points, 6 steps): 48 s on 16 vCPUs (AMD EPYC).", "r²SCAN single point with band energies (28 atoms, 105 k-points, bands at 90 k-points): 1.7 min on 16 vCPUs (AMD EPYC).", "Together these used 3.2 vCPU-hours."]}}